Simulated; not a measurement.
{"formula": "CoSb2O4", "space_group": "P4_2/m", "property": "effective masses", "method": {"name": "r²SCAN+U without spin–orbit coupling or phonons, as the bare bands' conductivity masses, averaged over each edge's carriers at 300 K", "program": "The DFT code and BoltzTraP2 26.3.1"}, "notes": ["A carrier's mass is the harmonic mean over directions.", "The distance to the next band is the least at one k-point, among the states within 0.1 eV of the edge.", "The moments are held in their order, which a real crystal may have lost at 300 K. Another order, even of nearly the same energy, can halve or double a heavy mass.", "These masses can depend strongly on the U, and with the same U two codes differed by a quarter in one of our tests. Real carriers in such a crystal may hop as small polarons, which are left out.", "Coordinates of k are in the reciprocal axes of the conventional cell.", "The remaining notes are on the crystal's structure and ground state.", "In our tests on oxides, the gap in r²SCAN with a U missed measured ones by 0.5 eV on average, and was about as often too wide as too narrow.", "r²SCAN+U can choose the wrong magnetic order, or give one to a crystal that really has none.", "With a U, an order of the d orbitals can distort a crystal far more than it really does."], "caution": "Some of these results are doubtful; see the notes after them.", "structure": {"cell": {"a": 8.542, "c": 5.962}, "sites": [["Co", "4i", 0, 0.5, 0.246], ["Sb", "4j", 0.165, 0.1722, 0], ["Sb", "4j", 0.3348, 0.6784, 0], ["O", "4j", 0.1384, 0.3985, 0], ["O", "4j", 0.3616, 0.904, 0], ["O", "8k", 0.1771, 0.6799, 0.2483]], "relaxed_in": "r²SCAN+U (U = 2.3 eV on Co)", "starting_structure": "a calculated one from the Materials Project"}, "values": {"electron_mass_mₑ": 1.2, "electron_masses_by_direction_mₑ": {"in the ab plane": 4.1, "along c": 0.49}, "electron_density_of_states_mass_mₑ": 2.1, "effective_density_of_conduction_states_at_300_K_per_cm3": 7.7e+19, "conduction_bottom_at": "Γ", "distance_to_the_next_conduction_band_of_its_spin_eV": 0.15, "hole_mass_mₑ": 7.4, "hole_masses_by_direction_mₑ": {"in the ab plane": 12, "along c": 4.2}, "hole_density_of_states_mass_mₑ": 10, "effective_density_of_valence_states_at_300_K_per_cm3": 8.1e+20, "valence_top_at": "near k = (0.14, 0.32, 0.5)", "distance_to_the_next_valence_band_of_its_spin_eV": 0.0}, "ground_state": {"method": "r²SCAN+U", "program": "dft", "energy_above_hull_meV_per_atom": 0, "magnetic_order": "antiferromagnetic"}, "notes_on_the_results": {"notes": ["The valence band comes within 0.02 eV of its top at a point near k = (0.08, 0.42, 0.5) too.", "The remaining notes are on the crystal's structure and ground state.", "The crystal's structure is within 0.1 Å of space group P4_2/mbc.", "The crystal's relaxation began in space group P4_2/mbc with 28 atoms in the primitive cell, and didn't keep that symmetry."], "on_the_method": {"known_error": "We have no test on magnets or on bands as narrow as its holes', whose masses depend strongly on the functional and the U, and whose real carriers often hop as small polarons."}}, "run_times": {"this_property": ["r²SCAN+U single point with band energies, 7 runs (28 atoms, 90 k-points, spin-polarised): from 24 s (bands at 1 k-point) to 2.0 min (bands at 320 k-points) on 16 vCPUs (AMD EPYC), summing to 8.4 min.", "BoltzTraP2, band interpolation and Boltzmann transport (28 atoms, 18 bands, 606 irreducible k-points): 18 s on 4 vCPUs (Intel Xeon).", "Together these used 2.3 vCPU-hours."]}}